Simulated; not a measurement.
{"formula": "CoNb2O6", "space_group": "P4_2/mnm", "property": "band gap and magnetic moments under pressure", "method": {"name": "r²SCAN+U (U = 2.3 eV on Co), from cells of slightly less and more volume with the shape and atoms relaxed, at 0 K", "program": "dft", "known_error": "In our tests of r²SCAN on nine mostly stiff crystals without moments, the gap's dE/d ln V was on average 1.0 eV from the measured one and its dE/dP 7 meV per GPa, though a soft crystal's error per GPa can be many times that, and those tests say nothing of a magnet's slopes."}, "notes": ["The remaining notes are on the crystal's structure and ground state.", "In our tests on oxides, the gap in r²SCAN with a U missed measured ones by 0.5 eV on average, and was about as often too wide as too narrow.", "r²SCAN+U can choose the wrong magnetic order, or give one to a crystal that really has none."], "caution": "Some of these results are doubtful; see the notes after them.", "structure": {"cell": {"a": 4.753, "c": 9.141}, "sites": [["Co", "2a", 0, 0, 0], ["Nb", "4e", 0, 0, 0.331], ["O", "4f", 0.311, 0.311, 0], ["O", "8j", 0.2958, 0.2958, 0.324]], "relaxed_in": "r²SCAN+U (U = 2.3 eV on Co)", "starting_structure": "a calculated one from the Materials Project"}, "values": {"gap_slope_with_pressure_meV_per_GPa": -6.3, "gap_slope_with_log_volume_eV": 1.22, "least_direct_gap_slope_with_log_volume_eV": 0.46, "log_moment_slope_with_log_volume": 0.09, "hydrostatic_bulk_modulus_GPa": 194}, "ground_state": {"method": "r²SCAN+U", "program": "dft", "energy_above_hull_meV_per_atom": 24, "band_gap_eV": 2.42, "magnetic_order": "antiferromagnetic"}, "notes_on_the_results": {"notes": ["With 2% less and more volume (steps of 0.02 in ln V), and the shape and atoms relaxed, in the same magnetic order, the pressure changes by +4.07 and −3.69 GPa, which is a bulk modulus of 194 GPa. Each 1% of volume changes a by 0.40% and c by 0.20%.", "The r²SCAN+U gap changes by −26 meV when squeezed and by +23 meV when stretched, so dE/d ln V is 1.22 eV and dE/dP is −6.3 meV per GPa.", "The least direct gap changes by −10 meV when squeezed and by +9 meV when stretched, so its dE/d ln V is 0.46 eV and its dE/dP is −2.4 meV per GPa.", "The integral of the spin density's size, which is 0.33 μB per atom, changes by −0.19% when squeezed and by +0.18% when stretched, so d ln m/d ln V is 0.09.", "A small strain leads to a lower energy, so the structure may be unstable, and these results are for it with its symmetry kept.", "A slope of under 1 eV in the volume is within the method's error, so even its sign is unsure.", "The remaining notes are on the crystal's structure and ground state.", "The crystal lies 24 meV per atom above another structure of this formula, a measured one (COD 8103680) in space group Pbcn."]}, "run_times": {"this_property": ["r²SCAN+U relaxation in a fixed cell, 6 runs (36 atoms, 90 k-points, spin-polarised): from 2.3 min to 3.4 min (both of those: 5 steps) on 16 vCPUs (Intel Xeon), summing to 16 min.", "r²SCAN+U single point with band energies, 3 runs (36 atoms, 90 k-points, spin-polarised): from 83 s to 2.8 min (both of those: bands at 55 k-points) on 16 vCPUs (Intel Xeon), summing to 6.3 min.", "Together these used 6.0 vCPU-hours."]}}